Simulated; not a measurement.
{"formula": "YCu2As2O4Te2", "space_group": "C2/m", "property": "electric field gradients and quadrupole couplings", "method": {"name": "r²SCAN", "program": "dft", "known_error": "In our tests on 74 crystals, 83 quadrupole couplings of various elements lay typically 10% from the measured ones, and within 25% four times in five, though small ones can be far off."}, "notes": ["The gradients are for atoms at rest. Vzz is the tensor's principal value of largest size. A coupling is the size of eQVzz/h, for the isotope's tabulated quadrupole moment Q (Stone, IAEA, INDC(NDS)-0833, 2021).", "Spin–orbit coupling is left out, which can move the gradients at and beside Te. In our tests it moved some heavy elements' by next to nothing, and Bi's in Bi₂Se₃ by over half."], "caution": "Some of these results are doubtful; see the notes after them.", "values": {"sites": {"Y": {"Vzz_1e21_V_per_m2": 3.88, "asymmetry": 0.66}, "Cu": {"Vzz_1e21_V_per_m2": -0.99, "asymmetry": 0.44, "Vzz_axis": "along b (towards a neighbouring Cu)", "isotope": "63Cu", "quadrupole_coupling_size_MHz": 5.28, "highest_NQR_line_MHz": 2.73}, "As": {"Vzz_1e21_V_per_m2": -26.6, "asymmetry": 0.64, "isotope": "75As", "quadrupole_coupling_size_MHz": 200, "highest_NQR_line_MHz": 107}, "O": {"Vzz_1e21_V_per_m2": 8.11, "asymmetry": 0.51, "isotope": "17O", "quadrupole_coupling_size_MHz": 5.02, "highest_NQR_line_MHz": 1.44}, "Te": {"Vzz_1e21_V_per_m2": 7.74, "asymmetry": 0.88}}}, "structure": {"cell": {"a": 5.669, "b": 5.607, "c": 12.537, "beta": 98.4}, "sites": [["Y", "2a", 0, 0, 0], ["Cu", "4h", 0, 0.2696, 0.5], ["As", "4i", 0.4767, 0, 0.1834], ["O", "8j", 0.172, 0.2746, 0.8949], ["Te", "4i", 0.1917, 0, 0.3664]], "relaxed_in": "r²SCAN", "starting_structure": "a calculated one from the Alexandria database"}, "ground_state": {"method": "r²SCAN", "program": "dft", "energy_above_hull_meV_per_atom": 85, "magnetic_order": "none"}, "notes_on_the_results": {"notes": ["At Cu, a coarser mesh of k-points changes the gradient by 7%.", "By Löwdin's projections, Cu's d orbitals hold 9.78 electrons, and dxy + dx²−y² − (dxz + dyz)/2 − dz² is −0.03, with z along the axis of Vzz. These counts move charge from anions to cations, so they compare only between sites with like neighbours, and to about 0.03 electron. A positive imbalance makes Vzz more positive, but uneven p orbitals, which aren't counted, often outweigh it.", "At Y, As, O and Te, a coarser mesh of k-points may change the gradient by up to a quarter, or by 0.04 × 10²¹ V/m² where it is small.", "Where the asymmetry is near 1, Vzz's sign and axis say little.", "The remaining notes are on the crystal's structure and ground state.", "The ground state's Fermi level lies about 0.6 eV below a gap of about 0.3 eV, with 1 hole between them for every 11 atoms."]}, "run_times": {"this_property": ["r²SCAN single point with electric field gradients, 2 runs (11 atoms): 13 s (484 k-points) and 19 s (1,024 k-points) on 16 vCPUs (AMD EPYC).", "r²SCAN single point (11 atoms, 484 k-points): 23 s on 16 vCPUs (AMD EPYC).", "Together these used 15 vCPU-minutes."]}}